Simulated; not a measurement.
{"formula": "Cs3SbCl7", "space_group": "P4/mbm", "property": "magnetic ground state among collinear orders", "method": {"name": "r²SCAN+rVV10", "program": "dft", "known_error": "On insulators without a U in our tests, it told rightly whether a magnet has a net moment or is an antiferromagnet in 124 of 135, missed measured ordered moments by 0.4 μB on average, and gave an order to 9 of 22 that really have none. Its competing phases and elements may have used any of our builds. Put on one zero, their energies agreed within 0.13 meV per atom in nine of ten, but about one magnetic run in fifty ended in another state."}, "notes": ["The moments are spins alone, and a site's is that within a sphere whose radius is about 0.4 of its atom's shortest bond.", "A label such as Cl2 counts that element's sites, in the structure's order.", "The values with spin–orbit coupling rest on a further run, with no atom moved and the spins started along c. All the others leave it out."], "caution": "Some of these results are doubtful; see the notes after them.", "values": {"magnetic_order": "antiferromagnetic", "kind_of_order_is_decided_in_this_method": true, "net_moment_μB_per_formula_unit": 0.0, "site_moments_μB": {"Sb": [0.18, -0.18], "Cl2": [0.11, -0.11], "Cl3": [0.09, -0.09]}, "with_spin_orbit": {"sizes_of_spin_moments_μB": {"Sb": 0.18}}, "without_it_on_the_same_k_points": {"sizes_of_spin_moments_μB": {"Sb": 0.18}}, "list_of_orders": [{"order": "the ground state's order (spins opposed in none of the Sb–Sb pairs at 7.13 Å and all at 7.30 Å)", "energy_meV_per_magnetic_atom": -5.0}, {"order": "spins opposed in half of the Sb–Sb pairs at 7.13 Å and all at 7.30 Å", "energy_meV_per_magnetic_atom": -4.8}, {"order": "spins opposed in all of the Sb–Sb pairs at 7.13 Å and all at 7.30 Å", "energy_meV_per_magnetic_atom": -4.5}, {"order": "parallel spins", "energy_meV_per_magnetic_atom": 0}]}, "structure": {"cell": {"a": 10.089, "c": 7.3}, "sites": [["Cs", "2a", 0, 0, 0], ["Cs", "4h", 0.1764, 0.6764, 0.5], ["Sb", "2d", 0, 0.5, 0], ["Cl", "2b", 0, 0, 0.5], ["Cl", "4g", 0.1753, 0.6753, 0], ["Cl", "8k", 0.3776, 0.8776, 0.2479]], "relaxed_in": "r²SCAN+rVV10", "starting_structure": "a calculated one from the Alexandria database"}, "ground_state": {"method": "r²SCAN+rVV10", "program": "dft", "energy_above_hull_meV_per_atom": 45}, "notes_on_the_results": {"notes": ["By their coarse meshes of k-points, the list's energies can be several meV off.", "Spins are parallel out to 7.13 Å, and opposed in all of the Cl2–Cl2 pairs at 7.30 Å and in all of the Sb–Sb pairs at 7.30 Å. The spins form alternating (001) layers, 7.3 Å apart. With its spins parallel, the net moment is 1.00 μB per formula unit, which counts the spin outside the spheres too.", "This is the lowest state found from seven collinear starts. The list's distances and energies, per magnetic atom, are from rougher runs with fewer k-points, on the structure relaxed from parallel spins. With the full k-points, and relaxed only where that promised a gain, this state lies 5.0 meV per magnetic atom below parallel spins. Relaxing this order promised next to no gain, so its structure is the one to which the parallel start relaxed. The list leaves out further states, from 0.0 up. The atoms that count as magnetic here are all of the Sb and 2/7 of the Cl.", "In r²SCAN+rVV10, a gap as narrow as this crystal's is often half the real one, or less.", "By the formula's charges, its Sb has a partly filled s shell, so in the real crystal those ions may split into two valences, and have no moments. In our tests the lowest forms of BaBiO₃, SrBiO₃ and BiO₂ had two Bi sites and no moments."]}}